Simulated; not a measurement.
{"step": "H in the O vacancy + H on a nearby anion → the vacancy + H₂, in a cell of charge +2", "site": "a vacancy of O", "place": "0.9 Å into the amorphous Al₂O₃ from interface 1, amorphous HfO₂ under amorphous Al₂O₃", "stack": "amorphous HfO₂ on amorphous Al₂O₃", "series": ["the reactions of one O vacancy (at O201, a vacancy of O) in a stack of amorphous HfO₂ on amorphous Al₂O₃, by the reagent", "the step H in the O vacancy + H on a nearby anion → the vacancy + H₂, in a cell of charge +2, at the O vacancy of amorphous Al₂O₃ in a stack of amorphous HfO₂ on amorphous Al₂O₃, by its depth at interface 1, amorphous HfO₂ under amorphous Al₂O₃", "H in the O vacancy + H on a nearby anion → the vacancy + H₂, in a cell of charge +2, at the vacancy that O201 leaves in a stack of amorphous HfO₂ on amorphous Al₂O₃, and in stacks made from the same glass, by the share of Zr among Hf and Zr"], "model": "The clean cell has 250 atoms and is 11.0 × 11.0 Å in the plane. It repeats 12 Å of amorphous HfO₂ and 11 Å of amorphous Al₂O₃, with no vacuum. The periodic stack has 12 Å of amorphous HfO₂ and 11 Å of amorphous Al₂O₃, with two abrupt interfaces and no hydrogen. Both glasses were melted and quenched together, with walls to keep their cations from mixing, on the learned potential NEP89, and then annealed on the learned potential PET-MAD, while a restraint kept the layers from polarising along the normal. This one was chosen from 8 that r²SCAN relaxed, by their energies, gaps, built-in fields and odd coordinations. r²SCAN aged it by keeping whichever of 210 local disturbances lowered it, and relaxed its atoms and its period at a fixed area. It is one model of many possible local structures.", "method": "Plane-wave PAW DFT in our DFT code, with waves that fade out about a cutoff of 510 eV and end at 561, the one k-point (¼, ¼, ¼) and 0.01 eV of Gaussian smearing. A model of springs sketched routes for this step, with its possible partners and the sides from which they meet. A learned potential followed those, and proposed 4 routes. The meta-GGA r²SCAN took a single point at each one's top, and relaxed the ends of each, with all atoms free in a fixed lattice. It ran a climbing-image nudged elastic band of five inner images on 3 of them, and the one with about the lowest top is given, with a preference for the named bonds and for low ends. That path dipped under an end, so it was run again from the dip. The screened hybrid HSE06 then relaxed that route's ends and band again. The values in the double range-separated hybrid HISS are single points on HSE06's structures. A charge's periodic images are removed by this study's own solution of Komsa and Pasquarello's model for layered dielectrics. A band edge is the bulk's in the same functional, lined up by the potential in its layer. Every functional's start, top and end were solved with a search for lower electronic states. This is one step at one site of one model, and another mechanism can be lower. The energies have no vibrations, tunnelling or temperature.", "known_errors": "Against 10 measured activation energies of H₂'s reaction with dangling bonds and of the H's loss, with zero-point terms, HSE06 was 0.35 eV off on average (16% of their size). That missed our marks, but beat predicting no change between like cases. The others' mean misses were: HISS 0.36 eV (17%), r²SCAN 0.39 eV (18%). At the Si and Ge of a channel, its barriers counted from H₂ in the gas were on average 0.33 eV too low (21%), and its energies to free an H atom 0.48 eV too high (18%). Some of the measured barriers count from H₂ dissolved in the oxide, which could move that first error by 0.1 eV (6%) either way. Those are all in Si, SiGe, SiC or SiO₂, and no other material's, passivant's or step's energy was checked. In 162 cases drawn at random, a wider search from another seed found a top over 0.1 eV lower in r²SCAN for 11, by up to 1.05 eV (65% of its barrier). In 124 cases, VASP's r²SCAN barrier on the same structures differed by 0.01 eV on average (0.9%).", "notes": ["In HSE06 O50 has left its own site at the end, and lies 0.3 Å from the vacancy's. So the vacancy has moved, and the energies that use the end include that move.", "In r²SCAN another route's start, with the reactants placed otherwise, lies 0.47 eV under this one's, so the barrier from there is that much higher."], "conventions": "The reaction energy is the end's less the start's. Each is this route's own local minimum, with the reactants or the products side by side, and their lowest form can lie well under it. Atoms keep their numbers in the clean stack, but for added ones and the site's own H, which follow those, and z runs across the layers. Each near atom is given in one periodic image, so a bond may cross the cell's edge. An IAO charge is an atom's charge in our DFT code's intrinsic atomic orbitals. This thin cell's gap is wider than the bulk's, so it can hold a carrier on atoms that it would leave in a thick layer.", "bonds_in_HSE06": {"broken": ["Hf2–O50", "Hf15–O50", "Al158–H251", "O188–H252"], "formed": ["O50–Al123", "O50–Al158", "H251–H252"]}, "barrier_eV": {"HSE06": 0.11, "HISS": 0.19, "r²SCAN": 0.09}, "reverse_barrier_eV": {"HSE06": 2.09, "HISS": 2.25, "r²SCAN": 2.11}, "reaction_energy_eV": {"HSE06": -1.97, "HISS": -2.06, "r²SCAN": -2.02}, "agreement_of_the_functionals": {"spread_of_the_barrier": "0.10 eV, or 91% of HSE06's barrier", "all_give_the_reaction_energy_one_sign": true}, "paths": {"HSE06": {"distance_along_it_angstrom": [0.0, 1.69, 2.57, 3.59, 4.62, 5.66, 6.52], "uncorrected_energy_eV": [0.0, 0.08, -0.05, -0.57, -1.59, -1.78, -1.79], "lengths_angstrom": {"Hf2–O50": [2.29, 2.44, 2.91, 3.56, 3.93, 4.04, 4.0], "Hf15–O50": [2.07, 2.17, 2.39, 2.96, 3.4, 3.6, 3.55], "Hf17–H251": [2.87, 3.23, 3.4, 3.78, 3.97, 4.13, 4.07], "O50–Al123": [3.25, 2.52, 2.0, 2.01, 2.08, 2.04, 2.04], "O50–Al158": [3.54, 2.99, 2.52, 1.94, 1.83, 1.83, 1.84], "Al123–H251": [2.86, 2.97, 2.91, 2.9, 3.17, 3.29, 3.34], "Al158–H251": [1.65, 1.62, 1.61, 1.7, 1.97, 1.99, 2.13], "O188–H252": [0.97, 0.99, 1.0, 1.16, 1.81, 1.9, 2.44], "H251–H252": [1.98, 1.61, 1.46, 1.06, 0.76, 0.75, 0.75]}}, "r²SCAN": {"distance_along_it_angstrom": [0.0, 1.46, 2.65, 3.78, 4.83, 5.34, 6.04], "uncorrected_energy_eV": [0.0, 0.09, -0.24, -1.41, -1.8, -1.8, -1.82], "lengths_angstrom": {"Hf2–O50": [2.29, 2.46, 3.25, 3.81, 4.02, 4.01, 3.99], "Hf15–O50": [2.08, 2.17, 2.56, 3.21, 3.54, 3.53, 3.52], "Hf17–H251": [2.79, 3.22, 3.54, 3.85, 4.03, 3.78, 4.07], "O50–Al123": [3.28, 2.51, 2.0, 2.09, 2.04, 2.04, 2.04], "O50–Al158": [3.54, 2.99, 2.21, 1.85, 1.83, 1.83, 1.84], "Al123–H251": [2.86, 2.96, 2.9, 3.04, 3.28, 3.22, 3.33], "Al158–H251": [1.65, 1.62, 1.63, 1.92, 2.02, 2.17, 2.12], "O188–H252": [0.98, 1.0, 1.06, 1.7, 1.91, 1.97, 2.45], "H251–H252": [2.05, 1.59, 1.27, 0.76, 0.75, 0.75, 0.75]}}}, "hydrogen's_vibrations_in_r²SCAN": {"moving_atoms_with_all_others_held": ["H251", "H252"], "harmonic_modes_per_cm": {"start": [645, 723, 874, 961, 1615, 3459], "top": [683, 818, 990, 1108, 1732, 3020], "end": [346, 451, 542, 886, 1034, 4238]}, "note": "The top's unstable mode needs atoms that are held here, so it isn't among these, and the top's zero-point term keeps a mode too many.", "zero_point_energy_to_add_eV": {"barrier": {"H": 0.005, "D": 0.003}, "reverse_barrier": {"H": 0.053, "D": 0.037}, "reaction_energy": {"H": -0.048, "D": -0.034}}}, "rates": {"about": "Estimates as (kT/h) exp(−barrier/kT), with any zero-point term above, and with no entropy or tunnelling. They are for atoms that already lie as at that end, so the supply of a reactant isn't in them. A barrier under 0.15 eV has none, nor has a path with no top between its ends, or an end that is held or that lies over a dip. The isotope ratio is from the harmonic partition functions of the modes above. An error of 0.1 eV is a factor of 18 at 125 °C, and of 6 at 400 °C.", "forward at 125 °C": {"log10_per_second": {"HISS": 10.5}, "rate_over_that_with_D_for_every_moving_H": 1.0}, "forward at 400 °C": {"log10_per_second": {"HISS": 11.7}, "rate_over_that_with_D_for_every_moving_H": 1.0}, "reverse at 125 °C": {"log10_per_second": {"HSE06": -14.2, "HISS": -16.2, "r²SCAN": -14.5}, "spread_in_decades": 2.0, "rate_over_that_with_D_for_every_moving_H": 0.9}, "reverse at 400 °C": {"log10_per_second": {"HSE06": -2.9, "HISS": -4.1, "r²SCAN": -3.0}, "spread_in_decades": 1.2, "rate_over_that_with_D_for_every_moving_H": 1.1}}, "electrons_in_HSE06": {"gap of amorphous HfO₂, eV": 5.55, "start": {"iao_charges": {"H251": -0.28, "H252": 0.39, "Al158": 1.08, "Al123": 1.29, "Hf17": 1.6, "O188": -0.7}}, "top": {"iao_charges": {"H251": -0.26, "H252": 0.38, "Al158": 1.08, "Al123": 1.27, "Hf17": 1.59, "O188": -0.7}}, "end": {"iao_charges": {"H251": 0.04, "H252": 0.04, "Al158": 1.28, "Al123": 1.27, "Hf17": 1.65, "O188": -0.89}}}, "ends_in_HSE06": {"start": [{"atom": "H251", "bonds_angstrom": {"Al158": 1.648}}, {"atom": "H252", "bonds_angstrom": {"O188": 0.973}}, {"atom": "Al158", "bonds_angstrom": {"H251": 1.648, "O66": 1.758, "O245": 1.804, "O232": 1.82}, "bond_angles_degrees": [99.0, 100.7, 111.2, 112.1, 114.5, 117.9]}, {"atom": "Al123", "bonds_angstrom": {"O221": 1.708, "O116": 1.733, "O100": 1.796, "O188": 1.871}, "bond_angles_degrees": [86.8, 93.1, 105.6, 110.5, 117.2, 131.9]}, {"atom": "Hf17", "bonds_angstrom": {"O50": 2.0, "O93": 2.054, "O197": 2.092, "O210": 2.122, "O85": 2.136, "O81": 2.334}}, {"atom": "O188", "bonds_angstrom": {"H252": 0.973, "Al123": 1.871, "Al149": 2.003, "Al159": 2.078}, "bond_angles_degrees": [101.7, 103.8, 105.8, 106.6, 114.4, 122.5]}], "end": [{"atom": "H251", "bonds_angstrom": {"H252": 0.751}}, {"atom": "H252", "bonds_angstrom": {"H251": 0.751}}, {"atom": "Al158", "bonds_angstrom": {"O245": 1.769, "O66": 1.792, "O50": 1.84, "O232": 1.871}, "bond_angles_degrees": [96.9, 97.2, 98.1, 106.8, 114.6, 136.0]}, {"atom": "Al123", "bonds_angstrom": {"O100": 1.828, "O188": 1.842, "O221": 1.851, "O116": 1.921, "O50": 2.037}}, {"atom": "Hf17", "bonds_angstrom": {"O50": 2.014, "O197": 2.024, "O85": 2.067, "O210": 2.129, "O81": 2.236, "O93": 2.286}}, {"atom": "O188", "bonds_angstrom": {"Al149": 1.825, "Al159": 1.84, "Al123": 1.842}, "bond_angles_degrees": [109.7, 116.1, 128.9]}]}, "near_atoms_in_HSE06_angstrom": {"start": {"H252": [-0.01, -0.07, 0.12], "O188": [0.82, -0.53, 0.33], "H251": [-0.59, 1.01, -1.43], "Al123": [2.0, -0.11, -1.05], "O245": [-0.54, -1.64, -1.53], "Al158": [-1.58, -0.22, -1.9], "Al159": [0.31, -2.51, -0.03], "Al149": [1.23, -0.12, 2.25], "O224": [-0.37, -0.94, 2.59], "O73": [-2.15, 0.61, 1.47], "Al163": [-1.91, -1.28, 1.76], "O186": [0.45, 1.49, 2.49], "Al157": [-1.12, 2.02, 1.84], "O95": [-1.34, -2.67, 0.68], "O100": [2.44, 1.61, -0.82], "O116": [3.27, -0.67, -0.01], "O232": [-3.21, -0.13, -1.1], "O50": [1.04, 0.92, -3.98], "O243": [-1.32, 3.19, 0.53], "O205": [1.27, -3.24, 1.28], "O221": [2.19, -0.76, -2.62], "Al152": [3.77, 1.1, 0.38], "O66": [-1.63, -0.36, -3.65], "Al133": [-3.95, 0.82, 1.17], "O81": [0.98, 3.97, -1.51], "Hf17": [0.47, 2.76, -3.44], "Hf15": [1.05, -1.1, -4.43], "O197": [-1.18, 3.72, -2.58], "Hf2": [3.31, 0.83, -3.73], "O210": [2.59, 2.78, -3.5], "O85": [-1.08, 2.29, -4.82], "O93": [0.98, 3.95, -5.03]}, "top, those over 0.1 Å from the start": {"H252": [0.0, 0.0, 0.0], "H251": [-0.77, 0.92, -1.07], "Al123": [1.99, -0.16, -1.17], "O245": [-0.37, -1.64, -1.63], "O95": [-1.35, -2.63, 0.58], "O100": [2.58, 1.55, -0.99], "O232": [-3.19, -0.24, -1.15], "O50": [0.91, 0.86, -3.2], "O221": [2.43, -0.93, -2.66], "O66": [-1.52, -0.43, -3.66], "Hf15": [0.98, -1.05, -4.22], "Hf2": [3.32, 0.91, -3.54], "O85": [-0.93, 2.21, -4.83]}, "end, those over 0.1 Å from the start": {"H252": [-0.79, 1.04, -0.39], "H251": [-1.41, 0.76, -0.06], "Al123": [1.67, 0.14, -1.18], "O245": [-0.4, -1.63, -1.65], "Al158": [-1.34, -0.17, -1.97], "Al159": [0.38, -2.32, -0.03], "Al149": [1.13, -0.15, 2.07], "O73": [-2.28, 0.69, 1.65], "O95": [-1.35, -2.57, 0.58], "O100": [2.42, 1.77, -0.82], "O116": [3.26, -0.55, -0.36], "O232": [-3.04, -0.15, -1.19], "O50": [0.07, 1.0, -2.1], "O221": [2.08, -0.44, -2.89], "Al152": [3.76, 1.11, 0.26], "O66": [-1.59, -0.46, -3.73], "Al133": [-4.02, 0.93, 1.25], "Hf17": [0.35, 2.66, -3.2], "Hf15": [1.18, -1.35, -4.52], "Hf2": [3.62, 0.58, -3.88], "O210": [2.34, 2.18, -3.81], "O85": [-0.88, 2.09, -4.76]}}, "other_routes_in_r²SCAN": ["Its top lies 0.19 eV over the given one's.", "Its top lies 0.25 eV over the given one's."], "run_times": ["r²SCAN relaxation in our DFT code (250 atoms): 68 s on 16 vCPUs (AMD EPYC).", "r²SCAN single point with a search for lower states in our DFT code (250 atoms): 233 s on 16 vCPUs (AMD EPYC).", "sketches of the reaction's routes from a model of springs: 5 s on 2 vCPUs (AMD EPYC).", "searches for saddles and their ends with a learned potential, and not DFT (251 atoms): 89 s on one shared H100.", "r²SCAN single point in our DFT code, 4 runs (251 atoms): 81 to 243 s each on 16 vCPUs (Intel Xeon).", "r²SCAN relaxation of a reaction's end in our DFT code, 9 runs (251 atoms): 142 to 939 s each on 16 vCPUs (AMD EPYC, Intel Xeon).", "r²SCAN elastic band in our DFT code, 3 runs (251 atoms): 1,767 to 2,797 s each on 16 vCPUs (AMD EPYC, Intel Xeon).", "r²SCAN relaxation of a reaction's end in our DFT code (251 atoms): 15 s on one H100.", "r²SCAN elastic band in our DFT code (251 atoms): 51 s on one H100.", "r²SCAN single point with a search for lower states in our DFT code, 3 runs (251 atoms): 15 to 17 s each on one H100.", "HSE06 relaxation in our DFT code (250 atoms): 497 s on 16 vCPUs (AMD EPYC).", "HSE06 single point with a search for lower states in our DFT code (250 atoms): 50 s on one H200.", "HSE06 relaxation of a reaction's end in our DFT code, 2 runs (251 atoms): 20 to 24 s each on one H100.", "HSE06 elastic band in our DFT code (251 atoms): 155 s on one H100.", "HSE06 single point with a search for lower states in our DFT code, 3 runs (251 atoms): 49 s each on one H100.", "HISS single point with a search for lower states in our DFT code, 3 runs (251 atoms): 65 to 93 s each on one H100.", "HISS single point with a search for lower states in our DFT code (250 atoms): 88 s on one H200.", "r²SCAN displacements of hydrogen in our DFT code, 3 runs (251 atoms): 558 to 1,134 s each on 16 vCPUs (Intel Xeon, Intel Xeon 6975P-C)."]}